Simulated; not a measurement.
{"material": "amorphous Ga₀.₈Al₀.₂O₁.₅ on monolayer MoTe₂", "family": "amorphous insulators on monolayer channels", "design": {"channel": "MoTe2", "host": "Ga", "guest": "Al", "share": 0.2, "nitrogen": 0}, "what": "one periodic stack of amorphous Ga₀.₈Al₀.₂O₁.₅ and monolayer MoTe₂, with two interfaces", "formula": "Al14Ga56Mo12H8O109Te24", "method": "A stack is periodic, with one perfect trigonal prismatic sheet of 12 formula units between the two faces of a film of the insulator. The film was melted and quenched alone by the learned potential PET-MAD, with every mass set to 25 u, and four hydrogens on each face, which extra anions balance (two H₂O in an oxide). Restraints kept it within 21 Å, the anions apart, and each hydrogen on an anion near its face. That potential, with D3's dispersion, laid the sheet on the film and set the stack's height. Then r²SCAN+rVV10 relaxed its atoms for up to about eight steps at Γ, and r²SCAN at one other k-point lined up the sheet and the film's middle by the potentials at their atoms. The insulator's edges are medians over 6 cells of the glass alone, which PET-MAD quenched and r²SCAN relaxed. They are from PBE0 with 1/ε∞ of exact exchange, in one snapshot of PET-MAD's zero-point and 300 K vibrations. The sheet is cut from the 2H crystal, as r²SCAN+rVV10 relaxes that. Its edges are the free sheet's in HSE06, each moved as spin–orbit coupling moves r²SCAN's. The code is our DFT code, but for the crystal, the spin–orbit shifts and the glass's ε∞, which are VASP's.", "check_against_measurements": {"summary": "This method failed its check, against 20 barriers for holes by photoemission on MoS₂ and WS₂ of one or more layers. A change of insulator was 1.31 eV off (root mean square), where 0.5 was allowed and predicting no change gives 1.28. The values were 1.0 eV off, and the worst, one each of TiO₂ and ZnO, 2.5 eV. Three changes of channel on silica were 0.95 eV off, against 0.57. Six conduction edges by internal photoemission were from 0.4 eV too low to 1.4 eV too high. These figures are from before hydrogen was tethered to the anions in the melt. The channel's gap, which the barrier for electrons subtracts, is unchecked, as are the density, the permittivity and the bonds.", "properties": {}}, "caveats": ["The barriers rest on the dipoles of the film's faces, which the potential and the assumed amount of hydrogen set, and the standard errors leave that out. The potential feels no long-range field, and nothing keeps a film unpolarised. So a stack's barriers are for the film's middle, between faces whose own can differ by 2 eV. An insulator that is grown on a sheet may meet it quite differently, and its screening of the sheet's gap isn't included.", "A stack has a gap if r²SCAN gives it over 0.3 eV at its one k-point. The others are averaged in, and the mean is unsound if they are the majority.", "By our own rule, a cell is partly crystallised if its cations' strongest Bragg peak is over half a perfect crystal's. Glassy ones have 0.15 to 0.4 of it, and some lie between.", "The hybrid's gaps of these glasses can miss those of real films by about 2 eV either way. Silica's is 9.9 eV against a measured 8.9 (Afanas'ev and Stesmans, 2000).", "The quick quench leaves defects in some films, such as molecules of water, or silicon with under four anions."], "this_stack": {"electron_barrier_ev": 0.156, "hole_barrier_ev": 3.483, "r2scan_gap_at_one_k_point_ev": 1.193}, "mean_of_all_stacks": {"electron_barrier_ev": -0.2, "hole_barrier_ev": 3.839, "percent_with_a_gap": 93.75}, "partly_crystallised": false, "strongest_bragg_peak_of_the_cations": 0.201, "closest_pair_across_without_hydrogen": {"atoms": "Te–O", "angstrom": 2.93}, "hydrogens_on_no_anion": 0, "quench_ps": 15.3, "structure_from_learned_potential": {"lattice_angstrom": [[12.271, 0.0, 0.0], [-6.135, 10.627, 0.0], [0.0, 0.0, 25.855]], "sites_fractional": [["Mo", 0.1625, 0.6705, 0.064], ["Te", 0.8271, 0.3362, 0.995], ["Te", 0.8299, 0.3405, 0.1322], ["Mo", 0.3302, 0.0057, 0.064], ["Te", 0.9988, 0.6718, 0.9927], ["Te", 0.9949, 0.6717, 0.1325], ["Mo", 0.1627, 0.1715, 0.0619], ["Te", 0.8332, 0.8416, 0.9912], ["Te", 0.8276, 0.8376, 0.1299], ["Mo", 0.3291, 0.5046, 0.0615], ["Te", 0.9962, 0.1721, 0.9921], ["Te", 0.9965, 0.1714, 0.1319], ["Mo", 0.4986, 0.8383, 0.0646], ["Te", 0.1614, 0.505, 0.9927], ["Te", 0.1637, 0.5038, 0.1323], ["Mo", 0.4939, 0.337, 0.0604], ["Te", 0.1655, 0.0055, 0.993], ["Te", 0.162, 0.0051, 0.1322], ["Mo", 0.6625, 0.6748, 0.0588], ["Te", 0.3276, 0.3375, 0.9911], ["Te", 0.3297, 0.3382, 0.1308], ["Mo", 0.8302, 0.0064, 0.062], ["Te", 0.4934, 0.6727, 0.9913], ["Te", 0.4975, 0.6692, 0.1313], ["Mo", 0.6615, 0.1705, 0.0642], ["Te", 0.3316, 0.8371, 0.9967], ["Te", 0.3304, 0.8383, 0.1339], ["Mo", 0.8304, 0.5068, 0.0619], ["Te", 0.4957, 0.1688, 0.993], ["Te", 0.4962, 0.1745, 0.133], ["Mo", 0.9974, 0.8388, 0.0619], ["Te", 0.6631, 0.5044, 0.9911], ["Te", 0.66, 0.5083, 0.1269], ["Mo", 0.9966, 0.3381, 0.0628], ["Te", 0.6619, 0.0048, 0.9937], ["Te", 0.6651, 0.0058, 0.1337], ["O", 0.0188, 0.8504, 0.7654], ["Ga", 0.7829, 0.4843, 0.46], ["O", 0.5542, 0.8456, 0.4715], ["Ga", 0.394, 0.8581, 0.6291], ["O", 0.625, 0.8015, 0.5533], ["O", 0.0875, 0.6522, 0.7405], ["O", 0.1063, 0.5161, 0.2963], ["O", 0.9941, 0.6725, 0.8519], ["O", 0.1584, 0.4438, 0.7266], ["O", 0.0343, 0.2374, 0.2948], ["O", 0.6626, 0.1891, 0.7419], ["Ga", 0.7774, 0.798, 0.4071], ["O", 0.0181, 0.0391, 0.8092], ["Ga", 0.0917, 0.285, 0.5862], ["Ga", 0.1676, 0.9497, 0.3172], ["O", 0.4617, 0.1633, 0.391], ["O", 0.3253, 0.7608, 0.5067], ["O", 0.7145, 0.7168, 0.4715], ["Ga", 0.5536, 0.0949, 0.6883], ["O", 0.0876, 0.517, 0.4753], ["Ga", 0.1027, 0.1594, 0.3377], ["O", 0.7822, 0.4219, 0.8008], ["O", 0.0663, 0.786, 0.2906], ["O", 0.6117, 0.6909, 0.3897], ["O", 0.2593, 0.1142, 0.5892], ["O", 0.0589, 0.257, 0.8528], ["Al", 0.2484, 0.3792, 0.6987], ["Ga", 0.9858, 0.845, 0.6909], ["O", 0.1679, 0.9373, 0.3897], ["O", 0.6467, 0.7959, 0.2738], ["Ga", 0.1909, 0.6713, 0.4433], ["O", 0.4433, 0.0722, 0.8405], ["O", 0.9743, 0.4472, 0.6653], ["O", 0.7569, 0.0745, 0.5365], ["Ga", 0.0602, 0.3694, 0.4429], ["Ga", 0.1348, 0.1037, 0.7553], ["O", 0.648, 0.4465, 0.7146], ["O", 0.8915, 0.2499, 0.4525], ["O", 0.2675, 0.3438, 0.571], ["Ga", 0.3303, 0.0034, 0.4156], ["O", 0.0269, 0.6123, 0.5848], ["O", 0.6245, 0.469, 0.4769], ["Ga", 0.0471, 0.4975, 0.5449], ["O", 0.0603, 0.4852, 0.8178], ["Ga", 0.8599, 0.5565, 0.5704], ["O", 0.7884, 0.9163, 0.6374], ["O", 0.5212, 0.8154, 0.345], ["O", 0.376, 0.5436, 0.3172], ["O", 0.1646, 0.8864, 0.68], ["O", 0.4377, 0.4517, 0.412], ["O", 0.077, 0.6695, 0.3872], ["O", 0.7972, 0.9157, 0.8482], ["Ga", 0.4022, 0.8986, 0.3153], ["Ga", 0.5593, 0.5804, 0.4529], ["Ga", 0.2916, 0.3148, 0.4355], ["O", 0.817, 0.7239, 0.25], ["Ga", 0.654, 0.9483, 0.3054], ["Ga", 0.2265, 0.3118, 0.832], ["O", 0.3086, 0.9081, 0.5871], ["Ga", 0.9229, 0.5078, 0.8378], ["O", 0.2236, 0.2775, 0.7581], ["Al", 0.0337, 0.7777, 0.4213], ["O", 0.5795, 0.7147, 0.8171], ["O", 0.8124, 0.0425, 0.3284], ["O", 0.9798, 0.3246, 0.5534], ["Ga", 0.7497, 0.5757, 0.6706], ["O", 0.5047, 0.2911, 0.7756], ["O", 0.5207, 0.2123, 0.6643], ["O", 0.4608, 0.5095, 0.7405], ["O", 0.7196, 0.2332, 0.5855], ["O", 0.6626, 0.0873, 0.4], ["Ga", 0.8911, 0.7006, 0.3074], ["Ga", 0.0181, 0.9863, 0.5592], ["O", 0.1988, 0.3661, 0.4741], ["Ga", 0.8809, 0.8891, 0.7847], ["Al", 0.2844, 0.6066, 0.6216], ["O", 0.3963, 0.9117, 0.3898], ["O", 0.3561, 0.2441, 0.4817], ["O", 0.7432, 0.4651, 0.62], ["O", 0.6205, 0.2314, 0.4889], ["O", 0.8168, 0.1508, 0.8349], ["Ga", 0.247, 0.0882, 0.5145], ["Ga", 0.0688, 0.7463, 0.7921], ["O", 0.2358, 0.8744, 0.8987], ["O", 0.2064, 0.5148, 0.5672], ["O", 0.4248, 0.2922, 0.2951], ["O", 0.272, 0.7362, 0.3076], ["O", 0.8573, 0.8897, 0.5344], ["O", 0.7376, 0.3762, 0.405], ["O", 0.1497, 0.7855, 0.4688], ["Al", 0.3479, 0.9038, 0.8527], ["O", 0.345, 0.6737, 0.7726], ["Ga", 0.7923, 0.3869, 0.3373], ["O", 0.6507, 0.6464, 0.6462], ["Al", 0.26, 0.8627, 0.5189], ["Al", 0.4644, 0.7461, 0.5265], ["O", 0.816, 0.6784, 0.5613], ["O", 0.2552, 0.8478, 0.7954], ["O", 0.3655, 0.3263, 0.6746], ["Ga", 0.621, 0.2007, 0.4195], ["Ga", 0.9241, 0.0881, 0.8485], ["Ga", 0.5244, 0.3074, 0.5002], ["Ga", 0.0896, 0.6549, 0.3163], ["O", 0.8095, 0.9605, 0.4372], ["O", 0.4618, 0.8562, 0.8716], ["Ga", 0.1816, 0.9415, 0.6114], ["O", 0.8746, 0.2981, 0.3423], ["O", 0.5059, 0.3167, 0.5717], ["Ga", 0.7685, 0.1231, 0.7638], ["Ga", 0.5936, 0.4108, 0.2775], ["O", 0.1301, 0.917, 0.5399], ["Ga", 0.4292, 0.5871, 0.8001], ["O", 0.1045, 0.2908, 0.6595], ["O", 0.2888, 0.2147, 0.8574], ["Ga", 0.1699, 0.571, 0.7646], ["Ga", 0.7409, 0.7776, 0.5892], ["Al", 0.291, 0.4637, 0.5258], ["Al", 0.6677, 0.3395, 0.7578], ["Al", 0.8601, 0.7542, 0.4993], ["Al", 0.4814, 0.3761, 0.7245], ["Ga", 0.8056, 0.2512, 0.5186], ["O", 0.6288, 0.2913, 0.3093], ["Ga", 0.9412, 0.0725, 0.6563], ["O", 0.969, 0.8712, 0.4528], ["O", 0.437, 0.5869, 0.5057], ["O", 0.343, 0.0212, 0.3046], ["O", 0.805, 0.7851, 0.7279], ["O", 0.0073, 0.8964, 0.6207], ["O", 0.8963, 0.3684, 0.8793], ["Al", 0.0306, 0.3677, 0.3244], ["Ga", 0.7198, 0.923, 0.5019], ["O", 0.3425, 0.5242, 0.657], ["O", 0.0966, 0.0391, 0.2976], ["Ga", 0.2678, 0.9345, 0.7346], ["O", 0.8884, 0.7661, 0.3696], ["Ga", 0.7339, 0.0948, 0.6068], ["O", 0.8886, 0.5478, 0.3117], ["Al", 0.4617, 0.1789, 0.3221], ["O", 0.318, 0.4767, 0.8435], ["O", 0.0124, 0.1474, 0.3977], ["O", 0.9268, 0.2715, 0.7559], ["O", 0.1309, 0.4189, 0.3783], ["O", 0.9216, 0.6704, 0.675], ["Ga", 0.8282, 0.1336, 0.3897], ["Ga", 0.7194, 0.8612, 0.7013], ["Ga", 0.5036, 0.6135, 0.6803], ["O", 0.8985, 0.6503, 0.4631], ["O", 0.5453, 0.7751, 0.7014], ["O", 0.0058, 0.1139, 0.5908], ["O", 0.2317, 0.6938, 0.6557], ["O", 0.0255, 0.0266, 0.7024], ["Ga", 0.6258, 0.2987, 0.61], ["Ga", 0.4696, 0.8196, 0.4117], ["Al", 0.9641, 0.3165, 0.8244], ["O", 0.7053, 0.4643, 0.2261], ["O", 0.3166, 0.6601, 0.4079], ["O", 0.5773, 0.5306, 0.3127], ["O", 0.5754, 0.9974, 0.6393], ["Ga", 0.5479, 0.6735, 0.3236], ["O", 0.5789, 0.9554, 0.7867], ["O", 0.5449, 0.9904, 0.2775], ["O", 0.1016, 0.1013, 0.4998], ["O", 0.7962, 0.9921, 0.747], ["Ga", 0.4591, 0.8277, 0.7461], ["O", 0.3413, 0.0178, 0.4868], ["Ga", 0.6283, 0.8729, 0.8338], ["Ga", 0.3749, 0.1728, 0.8153], ["O", 0.2589, 0.2661, 0.3671], ["O", 0.8445, 0.4369, 0.5188], ["Ga", 0.0484, 0.6169, 0.6659], ["Ga", 0.2622, 0.5883, 0.3413], ["Ga", 0.9873, 0.0298, 0.4471], ["O", 0.2726, 0.0771, 0.7599], ["Ga", 0.4081, 0.4128, 0.3394], ["O", 0.4198, 0.7382, 0.5966], ["Al", 0.9988, 0.336, 0.6945], ["O", 0.4094, 0.9303, 0.7065], ["O", 0.8551, 0.1625, 0.6606], ["Ga", 0.3569, 0.2789, 0.6061], ["H", 0.8862, 0.7902, 0.231], ["H", 0.7177, 0.7864, 0.2619], ["H", 0.9458, 0.1651, 0.2943], ["H", 0.7488, 0.5559, 0.2275], ["H", 0.5223, 0.092, 0.8241], ["H", 0.8084, 0.308, 0.8841], ["H", 0.4331, 0.7988, 0.9007], ["H", 0.1507, 0.8078, 0.8915]]}, "structure_after_r2scan": {"lattice_angstrom": [[12.271, 0.0, 0.0], [-6.135, 10.627, 0.0], [0.0, 0.0, 25.855]], "sites_fractional": [["Mo", 0.0789, 0.596, 0.0555], ["Te", 0.7477, 0.2681, 0.988], ["Te", 0.7531, 0.271, 0.1224], ["Mo", 0.2517, 0.9395, 0.0548], ["Te", 0.9176, 0.6013, 0.9843], ["Te", 0.9163, 0.6024, 0.1253], ["Mo", 0.0811, 0.0996, 0.0528], ["Te", 0.7512, 0.7681, 0.9854], ["Te", 0.7505, 0.769, 0.1214], ["Mo", 0.252, 0.4416, 0.0543], ["Te", 0.9196, 0.1021, 0.9813], ["Te", 0.9197, 0.1036, 0.1235], ["Mo", 0.4236, 0.7689, 0.0559], ["Te", 0.0872, 0.4385, 0.9836], ["Te", 0.0837, 0.4335, 0.125], ["Mo", 0.4189, 0.267, 0.0527], ["Te", 0.0857, 0.935, 0.9839], ["Te", 0.0838, 0.9369, 0.1241], ["Mo", 0.5789, 0.5987, 0.0534], ["Te", 0.2514, 0.272, 0.9851], ["Te", 0.2505, 0.2688, 0.1215], ["Mo", 0.7542, 0.9408, 0.0533], ["Te", 0.4177, 0.6047, 0.9835], ["Te", 0.4186, 0.6019, 0.1257], ["Mo", 0.5797, 0.0988, 0.0557], ["Te", 0.2513, 0.7658, 0.9891], ["Te", 0.2509, 0.7684, 0.1234], ["Mo", 0.7497, 0.4407, 0.0546], ["Te", 0.4175, 0.1003, 0.9839], ["Te", 0.4167, 0.1035, 0.1253], ["Mo", 0.9215, 0.7688, 0.054], ["Te", 0.5833, 0.4354, 0.9831], ["Te", 0.5786, 0.4329, 0.1227], ["Mo", 0.9234, 0.2693, 0.0528], ["Te", 0.5859, 0.9374, 0.9859], ["Te", 0.5883, 0.9373, 0.1255], ["O", 0.035, 0.8659, 0.7674], ["Ga", 0.798, 0.4965, 0.4616], ["O", 0.5707, 0.8574, 0.4733], ["Ga", 0.409, 0.8694, 0.6306], ["O", 0.6407, 0.8149, 0.5556], ["O", 0.0978, 0.6601, 0.7418], ["O", 0.1226, 0.531, 0.2982], ["O", 0.0126, 0.6858, 0.8528], ["O", 0.1727, 0.455, 0.7284], ["O", 0.0529, 0.2539, 0.2965], ["O", 0.6768, 0.1999, 0.7444], ["Ga", 0.7948, 0.8127, 0.4083], ["O", 0.0286, 0.0529, 0.8133], ["Ga", 0.107, 0.2971, 0.5885], ["Ga", 0.1834, 0.9644, 0.3187], ["O", 0.4793, 0.1791, 0.3912], ["O", 0.3435, 0.7761, 0.5084], ["O", 0.7312, 0.7324, 0.4731], ["Ga", 0.5711, 0.1062, 0.6899], ["O", 0.1034, 0.5302, 0.4769], ["Ga", 0.1191, 0.1748, 0.3397], ["O", 0.8014, 0.4383, 0.8001], ["O", 0.083, 0.8015, 0.2923], ["O", 0.6291, 0.7058, 0.3912], ["O", 0.2756, 0.1265, 0.5911], ["O", 0.0744, 0.2699, 0.8566], ["Al", 0.2622, 0.3894, 0.7014], ["Ga", 0.9997, 0.8582, 0.6937], ["O", 0.1832, 0.9516, 0.3915], ["O", 0.6624, 0.8131, 0.2762], ["Ga", 0.2041, 0.6841, 0.444], ["O", 0.4627, 0.0823, 0.8378], ["O", 0.9928, 0.4597, 0.6656], ["O", 0.7748, 0.0864, 0.5381], ["Ga", 0.0767, 0.3824, 0.4445], ["Ga", 0.1476, 0.1134, 0.7601], ["O", 0.6613, 0.4576, 0.7157], ["O", 0.9077, 0.2636, 0.4544], ["O", 0.2824, 0.3555, 0.5731], ["Ga", 0.3465, 0.0203, 0.4167], ["O", 0.0421, 0.6251, 0.5865], ["O", 0.6409, 0.4839, 0.4787], ["Ga", 0.0629, 0.5109, 0.5465], ["O", 0.0752, 0.4958, 0.8198], ["Ga", 0.875, 0.5686, 0.5718], ["O", 0.8042, 0.9297, 0.6391], ["O", 0.5349, 0.8285, 0.3476], ["O", 0.3922, 0.5582, 0.3196], ["O", 0.1788, 0.8971, 0.6815], ["O", 0.4546, 0.4663, 0.4138], ["O", 0.0914, 0.6828, 0.3885], ["O", 0.8065, 0.9267, 0.8502], ["Ga", 0.4176, 0.9137, 0.3183], ["Ga", 0.5764, 0.5954, 0.4541], ["Ga", 0.3081, 0.3297, 0.4367], ["O", 0.8351, 0.7494, 0.252], ["Ga", 0.6692, 0.9627, 0.3091], ["Ga", 0.2394, 0.3221, 0.8351], ["O", 0.3239, 0.9203, 0.5888], ["Ga", 0.9384, 0.5204, 0.8399], ["O", 0.2366, 0.2882, 0.7606], ["Al", 0.0486, 0.7911, 0.4225], ["O", 0.5928, 0.7272, 0.816], ["O", 0.8278, 0.0546, 0.3325], ["O", 0.9961, 0.3374, 0.5551], ["Ga", 0.7643, 0.5864, 0.6719], ["O", 0.5203, 0.3035, 0.7774], ["O", 0.5373, 0.222, 0.6649], ["O", 0.4742, 0.5201, 0.742], ["O", 0.735, 0.2437, 0.5863], ["O", 0.6782, 0.1014, 0.4034], ["Ga", 0.9074, 0.7169, 0.3074], ["Ga", 0.0329, 0.999, 0.5615], ["O", 0.215, 0.3796, 0.4761], ["Ga", 0.8919, 0.9079, 0.7869], ["Al", 0.2992, 0.618, 0.6238], ["O", 0.41, 0.9248, 0.3928], ["O", 0.3709, 0.2581, 0.4834], ["O", 0.759, 0.4762, 0.6214], ["O", 0.6335, 0.2457, 0.4901], ["O", 0.8335, 0.1624, 0.8378], ["Ga", 0.2621, 0.1014, 0.5164], ["Ga", 0.0832, 0.7589, 0.7927], ["O", 0.2505, 0.9112, 0.8932], ["O", 0.2217, 0.5269, 0.5691], ["O", 0.4424, 0.3084, 0.296], ["O", 0.2876, 0.7517, 0.3101], ["O", 0.873, 0.9019, 0.5365], ["O", 0.7536, 0.3911, 0.4057], ["O", 0.1641, 0.798, 0.4707], ["Al", 0.3609, 0.9165, 0.8517], ["O", 0.3585, 0.6834, 0.773], ["Ga", 0.8085, 0.4029, 0.3377], ["O", 0.6657, 0.6586, 0.6482], ["Al", 0.2765, 0.8761, 0.5202], ["Al", 0.4802, 0.7588, 0.5284], ["O", 0.8307, 0.6904, 0.5631], ["O", 0.2704, 0.8558, 0.7942], ["O", 0.3794, 0.3367, 0.6768], ["Ga", 0.6367, 0.2161, 0.4208], ["Ga", 0.9379, 0.0989, 0.8592], ["Ga", 0.539, 0.3222, 0.5017], ["Ga", 0.1048, 0.6694, 0.3173], ["O", 0.8269, 0.975, 0.4391], ["O", 0.4637, 0.8557, 0.8691], ["Ga", 0.1959, 0.9528, 0.6132], ["O", 0.8898, 0.3125, 0.3439], ["O", 0.522, 0.3313, 0.5735], ["Ga", 0.7843, 0.1345, 0.7675], ["Ga", 0.6096, 0.4296, 0.2759], ["O", 0.1443, 0.9293, 0.542], ["Ga", 0.4425, 0.5974, 0.8014], ["O", 0.1185, 0.301, 0.6619], ["O", 0.3021, 0.2234, 0.858], ["Ga", 0.183, 0.5818, 0.7665], ["Ga", 0.7565, 0.7906, 0.5913], ["Al", 0.3069, 0.4758, 0.5279], ["Al", 0.6829, 0.3519, 0.7594], ["Al", 0.8759, 0.7672, 0.5011], ["Al", 0.4952, 0.3876, 0.7267], ["Ga", 0.8247, 0.2634, 0.5209], ["O", 0.6476, 0.3109, 0.3078], ["Ga", 0.9578, 0.0866, 0.6592], ["O", 0.9844, 0.8843, 0.4543], ["O", 0.4531, 0.5994, 0.5078], ["O", 0.3584, 0.0363, 0.3071], ["O", 0.8208, 0.8001, 0.7302], ["O", 0.0219, 0.9095, 0.6233], ["O", 0.9084, 0.3801, 0.8807], ["Al", 0.0461, 0.3827, 0.3261], ["Ga", 0.7358, 0.9341, 0.5034], ["O", 0.3566, 0.5351, 0.6591], ["O", 0.1099, 0.0524, 0.3006], ["Ga", 0.2834, 0.9475, 0.7354], ["O", 0.9045, 0.7779, 0.3712], ["Ga", 0.7498, 0.1053, 0.6082], ["O", 0.9048, 0.5636, 0.3119], ["Al", 0.4808, 0.1954, 0.3219], ["O", 0.3329, 0.4876, 0.8451], ["O", 0.0311, 0.1635, 0.4002], ["O", 0.9412, 0.2837, 0.7581], ["O", 0.1459, 0.4325, 0.3801], ["O", 0.9359, 0.6831, 0.6767], ["Ga", 0.8429, 0.1474, 0.3922], ["Ga", 0.733, 0.8731, 0.7026], ["Ga", 0.5179, 0.6253, 0.6822], ["O", 0.9132, 0.6629, 0.4648], ["O", 0.5591, 0.7869, 0.7029], ["O", 0.0207, 0.1262, 0.5931], ["O", 0.2473, 0.7068, 0.6571], ["O", 0.042, 0.0408, 0.7052], ["Ga", 0.6413, 0.3096, 0.6108], ["Ga", 0.4833, 0.8326, 0.4143], ["Al", 0.9784, 0.3268, 0.8273], ["O", 0.7114, 0.4955, 0.2218], ["O", 0.3309, 0.673, 0.4097], ["O", 0.5944, 0.5464, 0.3149], ["O", 0.5913, 0.0083, 0.6405], ["Ga", 0.5642, 0.688, 0.3251], ["O", 0.5953, 0.9668, 0.7881], ["O", 0.5637, 0.0126, 0.2839], ["O", 0.1165, 0.1136, 0.5022], ["O", 0.8127, 0.0055, 0.7475], ["Ga", 0.4731, 0.8388, 0.7482], ["O", 0.3555, 0.0313, 0.4882], ["Ga", 0.6387, 0.8822, 0.8368], ["Ga", 0.3913, 0.1832, 0.8172], ["O", 0.2759, 0.2814, 0.3685], ["O", 0.8609, 0.4494, 0.5202], ["Ga", 0.0631, 0.6292, 0.6674], ["Ga", 0.2784, 0.6036, 0.3425], ["Ga", 0.0044, 0.0437, 0.4487], ["O", 0.2875, 0.0885, 0.7616], ["Ga", 0.4259, 0.4277, 0.3408], ["O", 0.4348, 0.7491, 0.5984], ["Al", 0.0131, 0.3474, 0.6967], ["O", 0.4258, 0.943, 0.708], ["O", 0.8703, 0.1755, 0.6621], ["Ga", 0.3726, 0.2911, 0.6082], ["H", 0.9038, 0.8111, 0.2312], ["H", 0.7338, 0.8052, 0.2634], ["H", 0.9657, 0.1825, 0.2935], ["H", 0.7501, 0.5867, 0.2245], ["H", 0.5395, 0.1, 0.8199], ["H", 0.8215, 0.3198, 0.8881], ["H", 0.4284, 0.7883, 0.8944], ["H", 0.1657, 0.8401, 0.891]]}, "definitions": "The barrier for holes is the channel's valence edge less the insulator's, and that for electrons is the insulator's conduction edge less the channel's. By our own rule, the glass's valence edge passes over one filled level for every 20 anions, which in oxides usually puts it 0.2 to 0.7 eV under the highest, and with nitrogen can put it further. Its conduction edge passes over up to as many empty levels that are spread over fewer than ten atoms.", "run_times": ["r²SCAN and HSE06 on the channel in our DFT code, 2 runs (3 to 12 atoms): 17 to 235 s each on 16 vCPUs (AMD EPYC, Intel Xeon).", "melt, quench and vibrations of the glass with PET-MAD, 6 runs (125 atoms): 2,249 to 2,821 s each on 4 vCPUs (AMD EPYC).", "r²SCAN relaxation of the glass in our DFT code, 6 runs (125 atoms): 115 to 425 s each on 16 vCPUs (AMD EPYC, Intel Xeon).", "levels of the glass in our DFT code, once with HSE06 and twice with dielectric-dependent PBE0, 6 runs (125 atoms): 427 to 849 s each on 16 vCPUs (AMD EPYC, Intel Xeon).", "melt and quench of the film with PET-MAD, 16 runs (187 atoms): 1,332 to 4,235 s each on 4 vCPUs (AMD EPYC, Intel Xeon).", "relaxation of the sheet on the film with PET-MAD and D3, 16 runs (223 atoms): 534 to 2,017 s each on 4 vCPUs (AMD EPYC).", "r²SCAN+rVV10 relaxation of the stack in our DFT code, 16 runs (223 atoms): 117 to 391 s each on 16 vCPUs (AMD EPYC, Intel Xeon)."]}